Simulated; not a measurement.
{"formula": "BiFeVO5", "space_group": "P-1", "property": "refractive index and optical absorption", "method": {"name": "r²SCAN+U by independent particles, moved to HSE06's gap, without excitons, local fields, phonons or spin–orbit coupling", "program": "dft", "known_error": "We have no test on magnets, and in our tests on 54 other crystals with direct gaps over 1.2 eV, it missed the refractive index measured below the gap by 3% on average."}, "notes": ["In a magnet one shift for all transitions is crude, and those within an ion's own shell, which colour many such crystals, are missing. If p, d or f levels of Bi form a band edge, spin–orbit coupling mixes them, which can brighten a weak or forbidden transition, though not one that parity forbids, and can shrink the spread between polarisations.", "Spin–orbit coupling, which is left out, narrows the band gap by an estimated 0.05 eV, and may move the onsets by as much.", "The onsets share the error of HSE06's gap. In our tests on 44 magnetic insulators of 3d metals, HSE06 missed the measured gap, mostly an edge of absorption, by 0.7 eV on average, and was usually too wide.", "The remaining notes are on the crystal's structure and ground state.", "In our tests on oxides, the gap in r²SCAN with a U missed measured ones by 0.5 eV on average, and was about as often too wide as too narrow.", "r²SCAN+U can choose the wrong magnetic order, or give one to a crystal that really has none."], "values": {"refractive_index_at_long_wavelengths": 2.25, "electronic_permittivity": 5.05, "refractive_index_at_589_nm": 2.4, "refractive_index_at_589_nm_by_polarisation": {"at 50° from c": 2.33, "at 27° from b": 2.41, "at 38° from a": 2.46}, "birefringence_at_long_wavelengths": 0.085, "birefringence_at_589_nm": 0.136, "abbe_number": null, "onset_of_direct_absorption_at_1_per_μm_eV": 2.26, "onset_above_band_gap_eV": 0.1, "onset_of_direct_absorption_at_10_per_μm_eV": 3.69, "direct_absorption_at_589_nm_per_μm": 0, "efficiency_of_an_ideal_solar_cell_0.5_μm_thick_by_direct_absorption_percent": 13.5}, "structure": {"cell": {"a": 5.26, "b": 6.953, "c": 6.965, "alpha": 109.37, "beta": 108.09, "gamma": 96.9}, "sites": [["Bi", "2i", 0.0951, 0.2581, 0.0282], ["Fe", "2i", 0.3283, 0.8682, 0.733], ["V", "2i", 0.3423, 0.3152, 0.612], ["O", "2i", 0.0812, 0.2775, 0.3674], ["O", "2i", 0.2296, 0.1567, 0.7318], ["O", "2i", 0.2705, 0.0067, 0.0584], ["O", "2i", 0.3765, 0.7442, 0.4307], ["O", "2i", 0.4333, 0.578, 0.787]], "relaxed_in": "r²SCAN+U (U = 2.5 eV on Fe and 1 eV on V)", "starting_structure": "a calculated one from the Open Quantum Materials Database"}, "ground_state": {"method": "r²SCAN+U", "program": "dft", "energy_above_hull_meV_per_atom": 0, "magnetic_order": "antiferromagnetic"}, "notes_on_the_results": {"notes": ["Every transition is moved up by 0.53 eV, which makes the least direct gap 2.23 eV, as in HSE06. The band gap in HSE06 is 2.16 eV, and without phonons nothing is absorbed between the two.", "The transition across r²SCAN+U's least direct gap is forbidden or nearly so: its Kane energy 2|p|²/m is under 0.01 eV. The first transition at that point whose mean Kane energy is 1 eV or more lies 3.05 eV higher.", "Some polarisation reaches 1 per μm at 2.24 eV, and at 2.37 eV all of them do, a spread of 0.13 eV. The first polarisation lies at 39° from c and the last at 53° from c, 89° apart.", "Up to 9 eV, the mean ε₂, smoothed by 0.1 eV, has peaks of 0.93 at 2.7 eV and 6.8 at 6.7 eV.", "The mean index rises by 0.1335 from 656 to 486 nm, for an Abbe number of 10.5, which doesn't count, since the crystal absorbs at or near those wavelengths.", "Sunlight (AM1.5G) offers 11.4 mA/cm² above the band gap of 2.16 eV, of which a film 500 nm thick on a mirror, with no reflection at its front, absorbs 8.0 by direct transitions. With only the radiative loss of a perfect absorber with that gap, a film's efficiency would be 13.5%."]}, "run_times": {"this_property": ["HSE06 single point with band energies (32 atoms, 18 k-points, bands at 7 k-points, spin-polarised): 2.1 min on 16 vCPUs (AMD EPYC).", "r²SCAN+U single point with independent-particle optics (32 atoms, 120 k-points, 283 bands, k·p interpolation between the k-points, spin-polarised): 4.1 min on 16 vCPUs (AMD EPYC).", "r²SCAN+U single point with independent-particle optics (32 atoms, 120 k-points, 1 k-point for the optics, 86 empty bands, spin-polarised): 1.9 min on 16 vCPUs (AMD EPYC).", "Together these used 2.2 vCPU-hours."]}}